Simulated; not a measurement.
{"property": "segregation of a dopant, solute or vacancy to a planar fault", "host": "Hf", "host_structure": "hcp", "fault": "I2 stacking fault on (0 0 0 1)", "guest": "V on a site of Hf", "series": ["Guests on sites of Hf at the I2 stacking fault on (0 0 0 1) in hcp Hf"], "definition": "A segregation energy is that of the cell with the guest at a site, less that with it at the reference, 11.4 Å from the fault's middle. A negative one means that the fault binds the guest.", "method": "r²SCAN, with plane waves and PAW, in a fixed periodic cell of 120 sites, in which the faults lie 25 Å apart and the guest 11.1 Å from its images. The learned potential PET-MAD, which knows no charge, relaxed 12 starts, with the guest or its neighbours pushed off each site. r²SCAN relaxed every atom, from each ideal site, keeping each start's symmetry. The plane waves faded out smoothly about a cutoff of 390 eV, with Gaussian smearing of 0.2 eV, and energies are taken to zero width. It was relaxed on 3×3×1 k-points, and its energy is on 6×6×2. The DFT code's search for lower electronic states ran on each final structure, on the coarser mesh, and included magnetic ones. PBEsol and RPBE repeated the main sites as single points on r²SCAN's structures, at 360 and 360 eV. The structures were scaled by 0.989 for PBEsol and 1.012 for RPBE, which brings the pure host to that functional's own volume. There is no spin–orbit coupling, and no vibration or temperature. Neighbours are listed out to 3.81 Å, or to 1.22 times the nearest one's distance if that is more. As the guest left the centre of a far site, it was also pushed that way at each site where it had stayed at the centre, and the opposite way to its move at every site, and relaxed again.", "known_errors": "No segregation energy has been checked directly. The changes that they imply in an intrinsic fault's energy missed their check against four measured alloys of Cu and Ag, with 5 to 10% of solute: all fell, as measured, but the median error was 75% (8 mJ/m²), and the three of Cu fell too far. Wider or longer cells, or denser k-meshes, moved the energies of ten substitutional solutes in nonmagnetic elemental metals by 0.005 eV (5%) on average, and at most by 0.02. Larger cells weren't tried in compounds. A search with three times the starts and no symmetry changed one of 13 cases drawn at random, none of them an interstitial, by over 0.01 eV. That was Ni in TiN, by 0.06, which can leave its site in several directions. A metal's expansion is an estimate, corrected by the finer mesh's stress and a guessed stiffness, and can differ by 0.05 Å from its relaxed structure's.", "doubts": ["Some of these results are doubtful; see the notes after them."], "segregation_energy_on_the_site_nearest_the_fault's_middle_eV": {"r2SCAN": -0.077, "PBEsol": -0.069, "RPBE": -0.049}, "agreement": "The methods agree on the sign. They span 0.028, or 43% of their mean size.", "lowest_site_near_the_fault": {"height_ang": -3.83, "segregation_energy_eV": {"r2SCAN": -0.098, "PBEsol": -0.093, "RPBE": -0.076}}, "sites": [{"height_ang": -1.28, "segregation_energy_eV": {"r2SCAN": -0.077, "PBEsol": -0.069, "RPBE": -0.049}, "r2SCAN": {"without_the_guest": {"stacking": "cubic", "neighbours_ang": "3 Hf at 3.144, 3 Hf at 3.160, 6 Hf at 3.199"}, "neighbours_ang": "3 Hf at 3.108, 3 Hf at 3.124, 6 Hf at 3.189", "move_off_the_site_ang": 0.0, "moment_muB": 2.29, "segregation_on_the_coarser_mesh_eV": -0.043}}, {"height_ang": -3.83, "segregation_energy_eV": {"r2SCAN": -0.098, "PBEsol": -0.093, "RPBE": -0.076}, "r2SCAN": {"without_the_guest": {"stacking": "hexagonal", "neighbours_ang": "3 Hf at 3.137, 3 Hf at 3.144, 6 Hf at 3.199"}, "neighbours_ang": "4 Hf at 3.038, 2 Hf at 3.065, 1 Hf at 3.177, 2 Hf at 3.188, 1 Hf at 3.200, 2 Hf at 3.327", "move_off_the_site_ang": 0.18, "moment_muB": 2.35, "segregation_on_the_coarser_mesh_eV": -0.086}}, {"height_ang": -8.88, "segregation_energy_eV": {"r2SCAN": 0.005}, "r2SCAN": {"without_the_guest": {"stacking": "hexagonal", "neighbours_ang": "3 Hf at 3.123, 3 Hf at 3.130, 6 Hf at 3.199"}, "neighbours_ang": "2 Hf at 3.022, 2 Hf at 3.030, 2 Hf at 3.040, 1 Hf at 3.184, 2 Hf at 3.189, 1 Hf at 3.197, 2 Hf at 3.329", "move_off_the_site_ang": 0.19, "moment_muB": 2.26, "segregation_on_the_coarser_mesh_eV": 0.006}}, {"height_ang": -11.41, "role": "the reference", "stands_at_eV": 0.0, "r2SCAN": {"without_the_guest": {"stacking": "hexagonal", "neighbours_ang": "3 Hf at 3.125, 3 Hf at 3.130, 6 Hf at 3.199"}, "neighbours_ang": "2 Hf at 3.019, 2 Hf at 3.031, 2 Hf at 3.040, 3 Hf at 3.189, 1 Hf at 3.198, 2 Hf at 3.329", "move_off_the_site_ang": 0.2, "moment_muB": 2.26}}], "change_in_the_fault's_energy_for_each_percent_of_those_sites_mJ_per_m2": {"about": "It's an estimate for dilute guests spread at random, with no segregation. One part sums the energies on the 4 atomic planes of Hf nearest the fault, and is uncertain by about 0.4, from the reference alone. The other is from the fault's own stress, as each per cent changes the lattice by −0.088%, taken as alike along all axes.", "r2SCAN": -7.2, "its_parts": {"from_the_sites": -6.3, "from_the_lattice": -0.9}}, "relaxation_volume_at_the_reference_from_the_cell's_pressure_r2SCAN_ang3": -5.9, "clean_fault_r2SCAN": {"energy_mJ_per_m2": 346, "expansion_along_the_normal_ang": 0.1, "volume_for_each_site_ang3": 22.45}, "perfect_crystal_r2SCAN": {"space_group": "P6_3/mmc (194)", "unstrained_cell_to_which_the_indices_refer": {"a_ang": 3.198, "b_ang": 3.198, "c_ang": 5.047, "alpha": 90.0, "beta": 90.0, "gamma": 120.0}, "bulk_modulus_at_fixed_shape_and_sites_GPa": 110}, "structures_r2SCAN": {"about": "The atoms are those nearest the guest, in Å from it, with z along the fault's normal.", "cell_ang": [[9.596, -5.54, 0.0], [0.0, 11.08, 0.0], [-1.599, -0.923, 25.337]], "at_a_height_of_-1.28_ang": ["V 0.000 0.000 0.000", "Hf -1.565 -0.904 -2.526", "Hf 1.572 -0.903 -2.526", "Hf 0.004 1.813 -2.526", "Hf 0.003 -1.831 2.530", "Hf -1.584 0.918 2.530", "Hf 1.590 0.918 2.529", "Hf -1.593 -2.760 -0.009", "Hf -3.187 0.001 -0.009", "Hf 1.596 -2.761 -0.009", "Hf -1.593 2.763 -0.009", "Hf 1.596 2.762 -0.009", "Hf 3.190 0.001 -0.009", "Hf 0.003 -3.709 -2.552", "Hf -3.210 1.857 -2.552", "Hf 3.218 1.858 -2.552", "Hf -3.210 -1.853 2.566", "Hf 3.216 -1.853 2.567", "Hf 0.003 3.712 2.567", "Hf 0.002 0.001 -5.050", "Hf -1.594 -0.920 5.083", "Hf 1.597 -0.920 5.083", "Hf 0.002 1.843 5.083", "Hf -1.597 -4.598 2.553", "Hf -4.781 0.916 2.553", "Hf 1.604 -4.599 2.553", "Hf -3.180 3.689 2.553", "Hf 3.201 -3.682 -2.538", "Hf -1.588 4.614 -2.538", "Hf 4.793 -0.926 -2.538"], "at_the_reference": ["V 0.000 0.000 0.000", "Hf 1.434 2.656 0.001", "Hf 3.018 -0.086 0.001", "Hf 1.400 -1.020 -2.487", "Hf -0.183 1.723 -2.487", "Hf 1.402 -1.020 2.497", "Hf -0.182 1.724 2.497", "Hf -1.736 -1.002 -2.481", "Hf 1.396 -2.867 0.000", "Hf -1.785 2.643 0.000", "Hf -1.737 -1.003 2.491", "Hf -1.719 -2.851 0.000", "Hf -3.329 -0.064 0.000", "Hf 3.036 1.753 -2.513", "Hf 3.036 1.753 2.523", "Hf -0.170 -3.813 -2.528", "Hf -3.387 1.759 -2.528", "Hf -0.171 -3.812 2.536", "Hf -3.386 1.758 2.536", "Hf -0.174 -0.101 5.009", "Hf -0.175 -0.101 -5.010", "Hf 4.619 -1.016 -2.511", "Hf 1.430 4.508 -2.511", "Hf 4.642 2.680 0.000", "Hf 4.620 -1.016 2.521", "Hf 1.430 4.508 2.521", "Hf -0.172 5.431 0.000", "Hf 4.618 -2.864 0.000", "Hf 3.017 -3.783 -2.511", "Hf -1.768 4.505 -2.511"]}, "notes_on_the_results": {"doubts": ["In PBEsol the largest moments at the main sites are 1.4, 1.29 and 1.43 μB, unlike r²SCAN's, so its energies are of another magnetic state."]}, "run_times": ["r²SCAN relaxation of the perfect crystal, in the DFT code (2 atoms): 20 s on 8 vCPUs (AMD EPYC).", "r²SCAN relaxation of a fault, with single points of it and of the perfect crystal, in the DFT code (10 atoms): 717 s on 16 vCPUs (Intel Xeon).", "a search of a guest's sites and forms on the learned potential PET-MAD (120 atoms): 24 s on 16 vCPUs (AMD EPYC).", "r²SCAN runs of the wide cell without a guest, in the DFT code, 2 runs (120 atoms): 359 to 1,050 s each on 16 vCPUs (Intel Xeon).", "r²SCAN relaxation and single point of a guest at one site, in the DFT code, 8 runs (120 atoms): 82 to 105 s each on one H100.", "r²SCAN relaxation and single point of a guest at one site, in the DFT code (120 atoms): 2,944 s on 32 vCPUs (Intel Xeon).", "PBEsol search for the perfect crystal's volume, in the DFT code (2 atoms): 12 s on 8 vCPUs (Intel Xeon).", "PBEsol single points on r²SCAN's structures, in the DFT code, 3 runs (120 atoms): 43 to 48 s each on one H100.", "RPBE search for the perfect crystal's volume, in the DFT code (2 atoms): 15 s on 8 vCPUs (Intel Xeon).", "RPBE single points on r²SCAN's structures, in the DFT code, 3 runs (120 atoms): 45 to 49 s each on one H100."]}